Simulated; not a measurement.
{"formula": "RaPbBr4", "space_group": "P4/mmm", "property": "electric field gradients and quadrupole couplings", "method": {"name": "r²SCAN+rVV10", "program": "dft", "known_error": "In our tests on 74 crystals, 83 quadrupole couplings of various elements lay typically 10% from the measured ones, and within 25% four times in five, though small ones can be far off."}, "notes": ["The gradients are for atoms at rest. Vzz is the tensor's principal value of largest size. A coupling is the size of eQVzz/h, for the isotope's tabulated quadrupole moment Q (Stone, IAEA, INDC(NDS)-0833, 2021).", "Spin–orbit coupling is left out, which can move the gradients at and beside Pb. In our tests it moved some heavy elements' by next to nothing, and Bi's in Bi₂Se₃ by over half.", "We haven't compared a gradient at Ra and Pb with measurement, so the known error doesn't cover it.", "The remaining notes are on the crystal's structure and ground state.", "Nearly all the compounds of Ra from which the hull is built are copies of like elements' compounds, so a missing competing phase is likelier than usual.", "Without spin–orbit coupling, the gap in r²SCAN+rVV10 of a halide of Tl or Pb is typically about 10% too narrow.", "With spin–orbit coupling a gap in r²SCAN+rVV10 is usually too narrow, so it needn't be nearer the real one than the gap without."], "caution": "Some of these results are doubtful; see the notes after them.", "structure": {"cell": {"a": 5.334, "c": 7.651}, "sites": [["Ra", "1a", 0, 0, 0], ["Pb", "1d", 0.5, 0.5, 0.5], ["Br", "4i", 0, 0.5, 0.2663]], "relaxed_in": "r²SCAN+rVV10", "starting_structure": "a guess, made by putting other elements into another crystal's structure, with its cell estimated from like compounds, by learned potentials and a fit to DFT's volumes"}, "values": {"sites": {"Ra": {"Vzz_1e21_V_per_m2": -6.96, "asymmetry": 0.0}, "Pb": {"Vzz_1e21_V_per_m2": 1.24, "asymmetry": 0.0}, "Br": {"Vzz_1e21_V_per_m2": 8.18, "asymmetry": 0.94, "Vzz_axis": "at right angles to c", "isotope": "79Br", "quadrupole_coupling_size_MHz": 61.0, "highest_NQR_line_MHz": 34.7}}}, "ground_state": {"method": "r²SCAN+rVV10", "program": "dft", "energy_above_hull_meV_per_atom": 54, "magnetic_order": "none"}, "notes_on_the_results": {"notes": ["By Löwdin's projections, Br's p orbital along the axis of Vzz holds 1.77 electrons, and the two across it 1.83 each on average. These counts move charge from anions to cations, so they compare only between sites with like neighbours, and to about 0.03 electron. In our tests an imbalance of under 0.2 electron followed the gradient poorly.", "Where the asymmetry is near 1, Vzz's sign and axis say little."]}, "run_times": {"this_property": ["r²SCAN+rVV10 single point with electric field gradients (6 atoms, 245 k-points): 29 s on 4 vCPUs (Intel Xeon).", "r²SCAN+rVV10 single point (6 atoms, 245 k-points): 22 s on 4 vCPUs (Intel Xeon).", "Together these used 3.4 vCPU-minutes."]}}